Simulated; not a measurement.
{"formula": "TlSr2IO6", "space_group": "R3", "property": "spin–orbit splittings at the band edges", "method": {"name": "r²SCAN with spin–orbit coupling", "program": "dft", "known_error": "In our tests on 11 semiconductors with no atom heavier than tellurium, r²SCAN's split-off energies were typically 5% under the measured ones (in Carrier and Wei, arXiv:cond-mat/0403409), while its gaps are usually too narrow, and its spin splittings have had only one test against measurement (Sakano et al., arXiv:1205.3005)."}, "notes": ["The bands, and so the gap, were made self-consistent with spin–orbit coupling, with no atom moved.", "Coordinates of k are in the reciprocal axes of the conventional cell.", "The remaining notes are on the crystal's structure and ground state.", "The gap in r²SCAN is typically 20 to 30% too narrow, by our tests."], "values": {"r²SCAN_gap_without_the_coupling_eV": 2.91, "r²SCAN_gap_with_the_coupling_eV": 2.85, "valence_top_at": "near k = (0.44, −0.42, 1.17)", "conduction_bottom_at": "near k = (0.53, −0.05, 0.48)", "valence_spin_splitting_meV": 5, "valence_spin_splitting_coefficient_α_eV_Å": "under 0.05", "conduction_spin_splitting_meV": 31, "conduction_spin_splitting_coefficient_α_eV_Å": 0.29}, "structure": {"cell": {"a": 6.052, "c": 16.185}, "sites": [["Tl", "3a", 0, 0, 0], ["Sr", "3a", 0, 0, 0.2184], ["Sr", "3a", 0, 0, 0.7397], ["I", "3a", 0, 0, 0.5336], ["O", "9b", 0.0746, 0.4026, 0.1377], ["O", "9b", 0.0874, 0.6731, 0.2732]], "relaxed_in": "r²SCAN", "starting_structure": "a calculated one from the Alexandria database"}, "ground_state": {"method": "r²SCAN", "program": "dft", "energy_above_hull_meV_per_atom": 96, "magnetic_order": "none"}, "notes_on_the_results": {"notes": ["Without the coupling, neither edge is a threefold level that lies clear of the other bands, so no split-off energy is given.", "Spins at the valence edge: the band's two branches lie 4.5 meV apart. The edge lies 0.111 Å⁻¹ from the zone-boundary point k = (0, 0.5, 1), where time reversal makes them meet, and 3.0 meV higher than the band there. Near that point they have no splitting that is linear in k, or one with a coefficient under 0.05 eV Å. The fit gives about 0.033, which is too small to be resolved here.", "Spins at the conduction edge: the band's two branches lie 31 meV apart. The edge lies 0.054 Å⁻¹ from the zone-boundary point k = (0.5, 0, 0.5), where time reversal makes them meet, and 6.9 meV lower than the band there. Near that point they part by 2αk, with a linear coefficient α of 0.29 eV Å roughly along [0 1 0], 0.13 roughly along [2 1 −2], and next to nothing at right angles to both. The spins mix Rashba's pattern with Dresselhaus's. Their component along any one axis makes up at most 83% of their squared length, with each direction of k weighted by its splitting squared. The points that are equivalent to it, or nearly, have other axes, and over them all the share is 77%. Rashba's pattern makes up 22% of the spins' squared length, with the same weights."]}, "run_times": {"this_property": ["r²SCAN+SOC single point with band energies (10 atoms, 4×4×4 k-mesh, with a search for the band edges over many further k-points): 28 s on 16 vCPUs (Intel Xeon)."]}}